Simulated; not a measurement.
{"formula": "CsI5", "space_group": "Cmcm", "property": "relaxed structure and formation energy", "method": {"name": "r²SCAN+rVV10", "program": "dft", "known_error": "On compounds with a large volume per atom in our tests, it missed measured formation enthalpies by 0.06 eV per atom and volumes by 1.7% on average. Its competing phases and elements may have used any of our builds. Put on one zero, their energies agreed within 0.13 meV per atom in nine of ten, but about one magnetic run in fifty ended in another state."}, "notes": ["The values with spin–orbit coupling rest on a further run, with no atom moved. All the others leave it out.", "The hull is built from a list of measured and predicted phases of these elements, in the same method. Most of those were relaxed by a learned potential and then loosely by DFT, which in a few left the potential's cell as it was.", "A label such as I1 counts that element's sites, in the structure's order.", "The formation energy is relative to bcc Cs and solid I₂.", "The gap of a halide in r²SCAN+rVV10 is typically 25 to 35% too narrow, by our tests.", "With spin–orbit coupling a gap in r²SCAN+rVV10 is usually too narrow, so it needn't be nearer the real one than the gap without."], "structure": {"cell": {"a": 7.32, "b": 9.735, "c": 15.593}, "sites": [["Cs", "4c", 0, 0.0398, 0.25], ["I", "4c", 0, 0.6521, 0.25], ["I", "8f", 0, 0.1682, 0.0157], ["I", "8f", 0, 0.4034, 0.1199]], "relaxed_in": "r²SCAN+rVV10", "before_relaxation": {"source": "a calculated one from the Alexandria database", "space_group": "P2_1/m", "cell": {"a": 6.219, "b": 17.689, "c": 6.463, "beta": 103.97}, "sites": [["Cs", "2e", 0.0734, 0.25, 0.0337], ["I", "2e", 0.6667, 0.25, 0.4469], ["I", "4f", 0.1086, 0.0357, 0.817], ["I", "4f", 0.3873, 0.1309, 0.6426]]}}, "values": {"formation_energy_eV_per_atom": -0.607, "energy_above_hull_meV_per_atom": 35, "cohesive_energy_eV_per_atom": 1.95, "band_gap_eV": 1.23, "gap_is_direct": false, "least_direct_gap_eV": 1.37, "density_g_per_cm3": 4.59, "volume_Å3_per_atom": 46.3, "magnetic_order": "none", "formation_energy_with_spin_orbit_eV_per_atom": -0.601, "band_gap_with_spin_orbit_eV": 1.11, "least_direct_gap_with_spin_orbit_eV": 1.25, "dimensions_of_bonding": 3, "is_polar": false, "nearest_neighbours_Å": {"I–I": 2.81, "Cs–I": 3.77}, "neighbours": {"Cs": "11 I at 3.77 to 4.39 Å [2 more I at 4.61 Å]", "I1": "2 I at 3.16 Å (80° apart) and 3 Cs (1 at 3.77 and 2 at 3.82 Å)", "I2": "2 I at 2.81 and 3.31 Å (153° apart) and 1 Cs at 3.86 Å", "I3": "2 I at 2.81 and 3.16 Å (175° apart) and 3 Cs (1 at 4.08 and 2 at 4.39 Å)"}, "lowest_mixture_of_other_formulas": [{"formula": "CsI4", "space_group": "P2_1/c", "share_of_atoms": 0.833, "formation_energy_eV_per_atom": -0.77, "structure_is_from": "the Materials Project"}, {"formula": "I2", "share_of_atoms": 0.167}], "energy_above_that_mixture_meV_per_atom": 35}, "notes_on_the_results": {"notes": ["DFT reaches this structure both by itself and after a learned potential has taken the relaxation's first steps. No distortion of lower symmetry was looked for, except any that an order of spins or orbitals brings, so the crystal may be unstable against one.", "The crystal's relaxation began in space group P2_1/m with 12 atoms in the primitive cell, and ended within 0.03 Å of the higher symmetry of space group Cmcm.", "The strongest bonds, judged by their lengths, form a three-dimensional network, which would be layers without the I–I bonds of 3.31 Å or more.", "No other structure of this formula was found to lie lower.", "No moments survive from a start with parallel spins.", "The band gap is indirect, from the zone-boundary point k = (0, 1, 0) to Γ. The least direct gap lies at the zone-boundary point k = (0, 1, 0). Here k is in the reciprocal axes of the conventional cell."]}, "run_times": {"relaxation_and_ground_state": ["The learned potential PET-MAD, first guess at the structure, which DFT may not use (12 atoms): 19 s on 4 vCPUs (Intel Xeon).", "r²SCAN+rVV10 single point, 3 runs (12 atoms): from 11 s (12 k-points) to 33 s (16 k-points, spin-polarised) on 4 vCPUs, summing to 64 s.", "r²SCAN+rVV10 relaxation, 6 runs (12 atoms): from 12 s (12 k-points, 2 steps) to 50 s (72 k-points, 2 steps) on 4 vCPUs (Intel Xeon), summing to 3.4 min.", "r²SCAN+rVV10 single point with band energies, 2 runs (12 atoms, 20 k-points): 30 s (bands at 55 k-points) and 51 s (bands at 10 k-points) on 4 vCPUs (AMD EPYC).", "r²SCAN+rVV10+SOC single point with band energies (12 atoms, 12 k-points, bands at 12 k-points): 14 s on 16 vCPUs (AMD EPYC 9R45).", "r²SCAN+rVV10+SOC single point with band energies (12 atoms, 12 k-points, with a search for the band edges over many further k-points): 3 s on one H100 GPU.", "Together these used 28 vCPU-minutes and 3 s of an H100."]}}